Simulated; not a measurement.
{"formula": "UOBr", "space_group": "R-3m", "property": "magnetic ground state among collinear orders", "method": {"name": "r²SCAN+rVV10", "program": "dft", "known_error": "On compounds of Ce, Yb and the actinides in our tests, it told rightly whether a magnet has a net moment or is an antiferromagnet in 29 of 41, and gave moments to 30 of 43 that have no magnetic order. Its competing phases and elements may have used any of our builds. Put on one zero, their energies agreed within 0.13 meV per atom in nine of ten, but about one magnetic run in fifty ended in another state."}, "notes": ["The moments are spins alone, and a site's is that within a sphere whose radius is about 0.4 of its atom's shortest bond.", "The values with spin–orbit coupling rest on a further run, with no atom moved and the spins started along c. All the others leave it out. A small change in an actinide's spin doesn't show that the coupling matters little.", "A partly filled 5f shell has several states in r²SCAN, and a calculation can end in one that is up to 0.1 eV per atom above the lowest, with another gap and another ranking of the magnetic orders.", "The moments on uranium are the spins alone, without the orbital moment, which opposes the spin and is usually as large or larger. The real moments on uranium, and their order, may be quite different, or they may vanish.", "The fillings of the 5f orbitals in these states weren't compared, so some of the difference between them may not be a coupling of the spins.", "r²SCAN+rVV10 can give a metal moments that are too large, or that the real one lacks, and can choose the wrong order."], "caution": "Some of these results are doubtful; see the notes after them.", "values": {"magnetic_order": "antiferromagnetic", "kind_of_order_is_decided_in_this_method": true, "net_moment_μB_per_formula_unit": 0.0, "site_moments_μB": {"U": [2.15, -2.15], "O": [0.06, -0.06]}, "with_spin_orbit": {"sizes_of_spin_moments_μB": {"U": 2.01}}, "without_it_on_the_same_k_points": {"sizes_of_spin_moments_μB": {"U": 2.15}}, "list_of_orders": [{"order": "the ground state's order (spins opposed in all of the U–U pairs at 3.78 Å and all at 7.58 Å)", "energy_meV_per_magnetic_atom": -43}, {"order": "spins opposed in all of the U–U pairs at 3.78 Å and none at 7.58 Å", "energy_meV_per_magnetic_atom": -43}, {"order": "spins opposed in none of the U–U pairs at 3.78 Å and all at 7.58 Å", "energy_meV_per_magnetic_atom": -0.5}, {"order": "parallel spins", "energy_meV_per_magnetic_atom": 0}]}, "structure": {"cell": {"a": 3.891, "c": 30.765}, "sites": [["U", "6c", 0, 0, 0.2155], ["O", "6c", 0, 0, 0.1361], ["Br", "6c", 0, 0, 0.3846]], "relaxed_in": "r²SCAN+rVV10", "starting_structure": "a calculated one, made by putting other elements into a structure from the Materials Project or the Crystallography Open Database and relaxing it with the learned potential PET-OMat"}, "ground_state": {"method": "r²SCAN+rVV10", "program": "dft", "energy_above_hull_meV_per_atom": 25}, "notes_on_the_results": {"notes": ["By their coarse meshes of k-points, the list's energies can be several meV off.", "The crystal lies 25 meV per atom above another structure of this formula, one built by analogy with a form of PuOBr, in space group P4/nmm.", "Spins are opposed in all of the U–U pairs at 3.75 Å and in none at 3.89 Å. The spins form alternating (001) layers, 3.0 to 7.2 Å apart.", "This is the lowest state found from nine collinear starts. The list's distances and energies, per U, are from rougher runs with fewer k-points, on the structure relaxed from parallel spins. With the two compared states relaxed and with the full k-points, this state lies 47 meV per U below parallel spins. The list leaves out further states, from +20 up.", "r²SCAN puts the filled 5f levels of uranium too high and the empty ones too low, which can close a gap. Such salts are usually insulators, so the real crystal may well have a gap.", "Spin–orbit coupling takes the ground state's density of states at the Fermi level from 0.05 to 0.22 per eV per atom."]}}